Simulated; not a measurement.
{"formula": "GeI2", "space_group": "P6_3mc", "property": "Bader charges", "method": {"name": "r²SCAN+rVV10, with Bader's analysis of the density", "program": "our DFT code", "known_error": "In our tests on over 100 crystals, our DFT code's and VASP's mean charges of an element differed by 0.01 e in the median, and by about 0.3 e at most, in perchlorates, where our DFT code's match a calculation with all the electrons."}, "notes": ["A Bader charge is not an oxidation state: in a salt it's usually smaller, and in an alloy it also counts how the atoms share the space.", "Our own script averages the atoms' charges, and gives any maximum of the density on a bond between two like atoms of a non-metal or metalloid to those atoms.", "The values leave out spin–orbit coupling.", "The remaining notes are on the crystal's structure and ground state.", "The gap of a halide in r²SCAN+rVV10 is typically 25 to 35% too narrow, by our tests.", "With spin–orbit coupling a gap in r²SCAN+rVV10 is usually too narrow, so it needn't be nearer the real one than the gap without."], "structure": {"cell": {"a": 4.22, "c": 13.831}, "sites": [["Ge", "2b", "1/3", "2/3", 0], ["I", "2a", 0, 0, 0.1265], ["I", "2b", "1/3", "2/3", 0.3735]], "relaxed_in": "r²SCAN+rVV10", "starting_structure": "a calculated one from the Materials Cloud three-dimensional crystals database, as copied in the data set Massive Atomic Diversity"}, "values": {"mean_charges_e": {"Ge": 0.75, "I": -0.37}, "mean_basin_volumes_Å3": {"Ge": 19.2, "I": 43.7}}, "ground_state": {"method": "r²SCAN+rVV10", "program": "our DFT code", "energy_above_hull_meV_per_atom": 0, "magnetic_order": "none"}, "run_times": {"this_property": ["Our DFT code, r²SCAN+rVV10 single point with Bader charges (6 atoms, 243 k-points): 16 s on 4 vCPUs (AMD EPYC)."]}}